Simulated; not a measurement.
{"formula": "TiICl2", "space_group": "P-1", "property": "one free layer's structure and bands, and the energy to peel it off the crystal", "method": {"name": "r²SCAN+U+rVV10 (U = 1.4 eV on Ti), with HSE06 for the gap that is marked so", "program": "dft", "known_error": "Layers with moments or a Hubbard U are all but untested against measurement, and in our tests of r²SCAN+rVV10 on others its exfoliation energies lay within the wide scatter of measurements for three crystals and 35% under the one measurement for a fourth, the gaps of 11 monolayers were on average a fifth narrower than tunnelling spectra give on a substrate (which itself narrows them), and the ionisation energies of three dichalcogenides were within 0.15 eV of the usual values on a substrate, so that with the narrow gaps their affinities came out 0.4 to 0.6 eV too large, while wide-gap BN's ionisation energy was 1.5 eV too small. Those tests were all without HSE06."}, "notes": ["Here k is in the reciprocal vectors of the layer's cell.", "The layer's gap and levels depend on the Hubbard U, and on the program: in our tests on three such layers, two programs' gaps differed by 0.03 to 0.5 eV.", "The layer's other figures leave out spin–orbit coupling.", "The free layer keeps the order of spins that it has within the crystal, and no other was tried.", "The shortest contact between the crystal's layers is I–Cl.", "The layer was relaxed with about 14 Å of vacuum between its images, keeping its symmetry, and wasn't tested for distortions or unstable vibrations. Its cell is converged to about 0.3% by its stress, with any steps made between relaxations in fixed cells.", "The space group and the ground state are the bulk crystal's, as are the sizes of the errors in the later notes, though their warnings about the method hold for the layer too.", "The remaining notes are on the crystal's structure and ground state.", "In our tests on five chlorides and bromides, the gap in r²SCAN with a U was up to 1.5 eV too narrow.", "r²SCAN+U+rVV10 can choose the wrong magnetic order, or give one to a crystal that really has none.", "A U can give moments to a compound with one d electron that really has none, as it does the metal SrVO₃, and VO₂, whose ions really pair."], "caution": "Some of these results are doubtful; see the notes after them.", "structure": {"free_layer": {"layer_group_in_its_standard_setting": "c2/m11", "cell": {"a": 6.184, "b": 6.732, "gamma": 117.34}, "columns": ["element", "x", "y", "height_Å", "moment_within_its_sphere_μB"], "atoms": [["Ti", 0.3319, 0.6638, 0.0, 0.84], ["Ti", 0.6681, 0.3362, 0.0, 0.84], ["I", 0.3322, 0.0, -1.651, -0.02], ["I", 0.6678, 0.0, 1.651, -0.02], ["Cl", 0.6279, 0.6295, -1.379, -0.01], ["Cl", 0.9984, 0.3705, -1.379, -0.01], ["Cl", 0.0016, 0.6295, 1.379, -0.01], ["Cl", 0.3721, 0.3705, 1.379, -0.01]], "relaxed_in": "r²SCAN+U+rVV10 (U = 1.4 eV on Ti)"}, "bulk_crystal": {"cell": {"a": 6.17, "b": 6.722, "c": 7.315, "alpha": 63.55, "beta": 66.81, "gamma": 62.92}, "sites": [["Ti", "2i", 0.1685, 0.1631, 0.5002], ["I", "2i", 0.2449, 0.5941, 0.2459], ["Cl", "2i", 0.0613, 0.7921, 0.7205], ["Cl", "2i", 0.4362, 0.0526, 0.7167]], "relaxed_in": "r²SCAN+U+rVV10 (U = 1.4 eV on Ti)", "starting_structure": "a calculated one, made by putting other elements into a structure from the Materials Project or the Crystallography Open Database and relaxing it with the learned potential PET-OMat"}}, "values": {"exfoliation_energy_meV_per_Å2": 10.4, "exfoliation_energy_meV_per_atom": 48, "exfoliation_energy_from_a_better_stacking_meV_per_Å2": 12.1, "layer_band_gap_eV": 1.72, "layer_gap_is_direct": null, "layer_least_direct_gap_within_one_spin_eV": 1.75, "layer_least_direct_gap_at": "a point near k = (0.21, −0.6)", "layer_band_gap_hse06_eV": 2.55, "layer_band_gap_with_spin_orbit_eV": 1.71, "layer_ionisation_energy_eV": 6.5, "layer_electron_affinity_eV": 4.78, "layer_magnetic_order": "ferromagnetic", "layer_net_moment_μB_per_formula_unit": 1.0, "layer_thickness_between_outermost_nuclei_Å": 3.3, "layer_strain_when_freed_percent": {"least": -0.2, "greatest": 0.3}, "layer_spacing_in_the_crystal_Å": 6.36, "shortest_contact_between_layers_Å": 3.87}, "ground_state": {"method": "r²SCAN+U+rVV10", "program": "dft", "energy_above_hull_meV_per_atom": 9, "magnetic_order": "ferromagnetic", "kind_of_order_is_decided_in_this_method": false}, "notes_on_the_results": {"notes": ["By an estimate from runs of rigid layers, the crystal would gain 1.7 meV/Å² by sliding its layers to another stacking.", "The layer's gap comes out indirect, with its valence top at a point near k = (0, 0.28) and its conduction bottom at a point near k = (0.25, −0.61), but by under 0.1 eV, too little for the method to settle.", "In HSE06, by the DFT code, at the same positions and without spin–orbit coupling, the layer's gap is 2.55 eV. The crystal's gap in HSE06 is 2.43 eV.", "In the DFT code's r²SCAN+U+rVV10, the layer's gap is 1.71 eV with spin–orbit coupling and 1.72 eV without. The run with the coupling was started with the spins along the layer's normal.", "Its electrons with a Hubbard U keep the orbitals that they fill in the crystal.", "The remaining notes are on the crystal's structure and ground state.", "The magnetic order is undecided, since the lowest states are too close to rank with confidence.", "The gap depends on the order: in r²SCAN+U+rVV10 and on the same k-points, another state, with opposed spins and no net moment, has a gap that is 0.07 eV wider."]}, "run_times": {"this_property": ["r²SCAN+U+rVV10 single point, 8 runs (8 atoms, 80 k-points, spin-polarised): 7 to 25 s each on 16 vCPUs, summing to 1.7 min.", "r²SCAN+U+rVV10 single point, 2 runs (8 atoms, 16 k-points, spin-polarised, cell with vacuum): 45 to 53 s each on 4 vCPUs (Intel Xeon).", "r²SCAN+U+rVV10 relaxation in a fixed cell, 5 runs (8 atoms, 16 k-points, spin-polarised, cell with vacuum): from 17 s (4 steps) to 28 s (5 steps) on 16 vCPUs (Intel Xeon), summing to 1.9 min.", "r²SCAN+U+rVV10 single point with band energies, 5 runs (8 atoms, spin-polarised, cell with vacuum): from 9 s (12 k-points, bands at 18 k-points) to 56 s (16 k-points, bands at 53 k-points) on 16 vCPUs, summing to 2.8 min.", "HSE06 single point with band energies (8 atoms, 12 k-points, bands at 5 k-points, spin-polarised, cell with vacuum): 43 s on 32 vCPUs (Intel Xeon).", "HSE06 single point with band energies (8 atoms, 36 k-points, bands at 5 k-points, spin-polarised): 46 s on 16 vCPUs (Intel Xeon).", "r²SCAN+U+rVV10+SOC single point with band energies (8 atoms, 12 k-points, bands at 18 k-points, cell with vacuum): 19 s on 16 vCPUs (AMD EPYC).", "Together these used 2.5 vCPU-hours."]}}